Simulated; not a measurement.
{"formula": "RbLiHfSe3", "space_group": "P2_1/m", "property": "Bader charges", "method": {"name": "r²SCAN+rVV10, with Bader's analysis of the density", "program": "our DFT code", "known_error": "In our tests on over 100 crystals, our DFT code's and VASP's mean charges of an element differed by 0.01 e in the median, and by about 0.3 e at most, in perchlorates, where our DFT code's match a calculation with all the electrons."}, "notes": ["Sites are numbered by element in the order of the structure's list, and are given only where an element's atoms differ by 0.05 e or more.", "A Bader charge is not an oxidation state: in a salt it's usually smaller, and in an alloy it also counts how the atoms share the space.", "Our own script averages the atoms' charges, and gives any maximum of the density on a bond between two like atoms of a non-metal or metalloid to those atoms.", "The values leave out spin–orbit coupling.", "The remaining notes are on the crystal's structure and ground state.", "The gap in r²SCAN+rVV10 is typically 20 to 30% too narrow, by our tests.", "With spin–orbit coupling a gap in r²SCAN+rVV10 is usually too narrow, so it needn't be nearer the real one than the gap without."], "structure": {"cell": {"a": 8.928, "b": 3.952, "c": 9.607, "beta": 110.25}, "sites": [["Rb", "2e", 0.2224, 0.25, 0.2624], ["Li", "2e", 0.0755, 0.25, 0.6016], ["Hf", "2e", 0.68, 0.25, 0.1551], ["Se", "2e", 0.1291, 0.25, 0.8735], ["Se", "2e", 0.5323, 0.25, 0.8525], ["Se", "2e", 0.7787, 0.25, 0.4412]], "relaxed_in": "r²SCAN+rVV10", "starting_structure": "a calculated one from the Alexandria database"}, "values": {"mean_charges_e": {"Rb": 0.82, "Li": 0.86, "Hf": 2.12, "Se": -1.27}, "charges_of_unlike_sites_e": {"Se1": -1.24, "Se2": -1.18, "Se3": -1.37}, "mean_basin_volumes_Å3": {"Rb": 28.0, "Li": 3.4, "Hf": 13.4, "Se": 37.0}}, "ground_state": {"method": "r²SCAN+rVV10", "program": "our DFT code", "energy_above_hull_meV_per_atom": 0, "magnetic_order": "none"}, "notes_on_the_results": {"notes": ["The basins leave out 2% of the cell, where the density is under 0.001 electrons per bohr³."]}, "run_times": {"this_property": ["Our DFT code, r²SCAN+rVV10 single point with Bader charges (12 atoms, 120 k-points): 18 s on 16 vCPUs (AMD EPYC)."]}}